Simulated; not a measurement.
{"fragment": "CH3CHCH", "formula": "C3H5", "face": "C49-TiSi₂(021)", "about": "Part of a network of reactions for the thermal atomic layer deposition of TiSi2 on itself. The slab was cut from the crystal at rev-vdW-DF2's lattice (a = 3.537, b = 13.585, c = 3.572 Å), and is 8.6 Å thick, with its lowest 56% of atoms held and Si outermost. In rev-vdW-DF2 it had the lowest surface energy, by only 0.1%, of 34 endings of 9 low-index faces that aren't polar, each in its smallest cell, at chemical potentials midway between those of the film's equilibria with its two neighbouring solids. In rev-vdW-DF2's tests of this slab with Cl, CO and an adatom, a finer k-mesh than the energies' moved an energy of adsorption by up to 0.010 eV (0.7%), a wider cell (where the site was the same) by 0.01 eV (0.8%), and more held layers by 0.04 eV (3.3%), where the percentages are of those energies' mean size. By rev-vdW-DF2's static energies this ending would take up more Si even at the film's Si-poor limit, so a lone fragment here binds to a face that would probably be partly covered. The solid TiSi2 of a cycle's reactions is the usual form, against which this one's static energy is -0.015 eV an atom in rev-vdW-DF2. The film is taken to be this form of the crystal, though it may grow in another, or be amorphous.", "method": "Plane-wave PAW DFT. rev-vdW-DF2 made the structures and vibrations, from starts that learned potentials proposed, and r²SCAN+rVV10, optB88-vdW and RPBE are single points on those structures. optB88-vdW is close kin to rev-vdW-DF2, so their agreement shows little, and RPBE has no dispersion, so it binds large fragments too weakly. A star marks what is adsorbed. Each fragment is alone in its cell on a clean face, where a film that grows is crowded and rough. Energies are electronic, with no zero-point energy unless they say so. The slab is Ti30Si60, with its lowest 50 atoms held, in a cell of 1.36 nm² by 25 Å, with a dipole correction. Its k-mesh is 2×2 shifted for structures and 3×3 for energies, which are extrapolated from a Gaussian smearing of 0.2 eV. Each energy had a search for lower electronic states. rev-vdW-DF2's also tested for a magnet, and the other methods have spin only where it found one. Free molecules and solids were relaxed in rev-vdW-DF2 too, in cells and meshes of their own, and each method has one cutoff for them and the slab. Atoms count as bonded within 1.22 times the sum of their covalent radii plus 0.1 Å, and hollows of different stacking aren't told apart. Wavenumbers are with the slab held still, so by the reduced mass the stretch of a bond to one of its atoms is too low, by up to about half where that atom is much the lighter.", "search": "The learned potential PET-MAD relaxed 112 starts, which were made by docking it at random sites. It then tried 64 changes to the lowest. Another learned potential relaxed 144 more starts. DFT relaxed 5 of the proposed structures.", "known_errors": ["Against 9 binding energies of H, O and small molecules on Ru, Rh and Ir, derived from measurements, the mean absolute error was 0.33 eV (29% of the mean size) in rev-vdW-DF2, 0.49 (43%) in r²SCAN+rVV10, 0.33 (29%) in optB88-vdW and 0.29 (25%) in RPBE. In rev-vdW-DF2, all of them were too strong. RPBE's error is mostly that of NH₃ and two alkanes, which it binds too weakly or not at all. In rev-vdW-DF2, 7 differences between them of over 0.2 eV (0.61 on average) were 25% off, and 100% had the right sign. So rev-vdW-DF2 missed our pass mark (0.2 eV and 25%, with differences under 50% off and 85% right in sign). Trends between faces are barely tested. No measured case had a halogen, a precursor or a large ligand, or was on Mo or a compound.", "A random 75 early fragments were searched again, about three times as hard and from another seed. In rev-vdW-DF2 that found a state over 0.1 eV lower (3% of a mean formation energy) in 6 of them, by at most 0.8 eV. The larger ones among them had had about 50 to 65 starts on PET-MAD, where later ones have 112."], "formation_energy_eV": {"reaction": "3 CH4(g) → CH3CHCH* + 3.5 H2(g)", "rev-vdW-DF2": 1.93, "r²SCAN+rVV10": 2.17, "optB88-vdW": 1.9, "RPBE": 2.9, "range": "1.00 eV, 45% of their mean size (0.27 eV without RPBE)", "signs": "agree"}, "in_rev-vdW-DF2": {"bonded": "C to 1 Si and 1 Ti", "bonds_to_the_slab_Å": {"C1–Si(s)": [1.86], "C1–Ti(s)": [2.45]}, "own_bonds_Å": {"C1–H2": 1.1, "C1–C3": 1.37, "C3–H4": 1.09, "C3–C5": 1.5, "C5–H6": 1.1, "C5–H7": 1.1, "C5–H8": 1.1}, "bader_charge_e": -0.8, "bader_charges_e": {"C1": -0.87, "H2": 0.04, "C3": -0.08, "H4": 0.04, "C5": 0.03, "H6": 0.03, "H7": 0.01, "H8": 0.01}, "work_function_eV": {"clean": 4.95, "with_it": 4.52}, "d_band_centre_of_the_bonded_atoms_when_clean_eV": 1.01, "largest_move_of_a_slab_atom_Å": 0.22, "wavenumbers_cm-1": "69 101 176 234 250 296 330 638 731 916 932 1005 1057 1204 1272 1351 1412 1425 1508 2924 2979 2984 3011 3034", "poses_and_their_eV_above_it_on_the_structures_mesh": [["C to 1 Si and 1 Ti", 0.0], ["C to 1 Si and 1 Ti", 0.25], ["C to 1 Si and 2 Ti; H to 1 Ti; C to 1 Si and 1 Ti", 0.37], ["C to 2 Si and 1 Ti; C to 1 Si", 0.63]], "structure_Å": "C1 0.00 0.00 0.98; H2 0.87 -0.59 1.30; C3 -0.23 1.18 1.65; H4 -1.15 1.74 1.45; C5 0.58 1.62 2.83; H6 0.04 1.33 3.75; H7 1.57 1.15 2.85; H8 0.70 2.71 2.87; Ti(s) 0.78 1.30 -0.95; Si(s) -1.00 -0.78 -0.39"}, "run_times": ["a search for a fragment's poses with the learned potential PET-MAD (98 atoms): 928 s on 16 vCPUs (Intel Xeon).", "relaxations with a learned potential, and not DFT (98 atoms): 21 s on one shared H100.", "rev-vdW-DF2 relaxation of a slab, 6 runs (90 to 98 atoms): 52 to 317 s each on 16 vCPUs (AMD EPYC, Intel Xeon).", "rev-vdW-DF2 single point on a slab, with a search for lower electronic states, 3 runs (90 to 98 atoms): 31 to 842 s each on 16 vCPUs (AMD EPYC, Intel Xeon).", "r²SCAN+rVV10 single point on a slab, with a search for lower electronic states, 2 runs (90 to 98 atoms): 119 to 166 s each on 16 vCPUs (AMD EPYC).", "optB88-vdW single point on a slab, with a search for lower electronic states, 2 runs (90 to 98 atoms): 33 to 75 s each on 16 vCPUs (AMD EPYC).", "RPBE single point on a slab, with a search for lower electronic states, 2 runs (90 to 98 atoms): 44 to 93 s each on 16 vCPUs (AMD EPYC, Intel Xeon).", "rev-vdW-DF2 force constants of an adsorbate by finite differences in the DFT code, 2 runs (98 atoms): 475 to 842 s each on 16 vCPUs (Intel Xeon)."]}